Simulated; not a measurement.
{"formula": "Sc3Ni2Zn4", "space_group": "C2/m", "property": "Bader charges", "method": {"name": "r²SCAN, with Bader's analysis of the density", "program": "our DFT code", "known_error": "In our tests on over 100 crystals, our DFT code's and VASP's mean charges of an element differed by 0.01 e in the median, and by about 0.3 e at most, in perchlorates, where our DFT code's match a calculation with all the electrons."}, "notes": ["Sites are numbered by element in the order of the structure's list, and are given only where an element's atoms differ by 0.05 e or more.", "A Bader charge is not an oxidation state: in a salt it's usually smaller, and in an alloy it also counts how the atoms share the space.", "Our own script averages the atoms' charges, and gives any maximum of the density on a bond between two like atoms of a non-metal or metalloid to those atoms.", "Electrons between the atoms, as in an electride, count as an atom's unless the density has a maximum there."], "structure": {"cell": {"a": 9.879, "b": 4.198, "c": 7.897, "beta": 118.99}, "sites": [["Sc", "2a", 0, 0, 0], ["Sc", "4i", 0.3141, 0, 0.3688], ["Ni", "4i", 0.4168, 0, 0.7504], ["Zn", "4i", 0.018, 0, 0.356], ["Zn", "4i", 0.2891, 0, 0.9519]], "relaxed_in": "r²SCAN", "starting_structure": "a calculated one from the Alexandria database"}, "values": {"mean_charges_e": {"Sc": 1.52, "Ni": -1.1, "Zn": -0.59}, "charges_of_unlike_sites_e": {"Sc1": 1.48, "Sc2": 1.54, "Zn1": -0.64, "Zn2": -0.53}, "mean_basin_volumes_Å3": {"Sc": 11.4, "Ni": 18.7, "Zn": 17.9}}, "ground_state": {"method": "r²SCAN", "program": "our DFT code", "energy_above_hull_meV_per_atom": 53, "magnetic_order": "none"}, "run_times": {"this_property": ["Our DFT code, r²SCAN single point with Bader charges (9 atoms, 720 k-points): 17 s on 16 vCPUs (AMD EPYC)."]}}